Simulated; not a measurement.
{"formula": "Ca7Bi3N2", "space_group": "Cmmm", "property": "Bader charges", "method": {"name": "r²SCAN+rVV10, with Bader's analysis of the density", "program": "our DFT code", "known_error": "In our tests on over 100 crystals, our DFT code's and VASP's mean charges of an element differed by 0.01 e in the median, and by about 0.3 e at most, in perchlorates, where our DFT code's match a calculation with all the electrons."}, "notes": ["Sites are numbered by element in the order of the structure's list, and are given only where an element's atoms differ by 0.05 e or more.", "A Bader charge is not an oxidation state: in a salt it's usually smaller, and in an alloy it also counts how the atoms share the space.", "Our own script averages the atoms' charges, and gives any maximum of the density on a bond between two like atoms of a non-metal or metalloid to those atoms.", "Electrons between the atoms, as in an electride, count as an atom's unless the density has a maximum there.", "The values leave out spin–orbit coupling."], "caution": "The crystal's structure or ground state is in some doubt; see the notes after the results.", "values": {"mean_charges_e": {"Ca": 1.37, "Bi": -1.84, "N": -2.03}, "charges_of_unlike_sites_e": {"Bi1": -2.02, "Bi2": -1.75}, "mean_basin_volumes_Å3": {"Ca": 14.6, "Bi": 51.6, "N": 19.6}}, "structure": {"cell": {"a": 4.89, "b": 25.258, "c": 4.792}, "sites": [["Ca", "2a", 0, 0, 0], ["Ca", "4i", 0, 0.1924, 0], ["Ca", "4i", 0, 0.4031, 0], ["Ca", "4j", 0, 0.0963, 0.5], ["Bi", "2c", 0.5, 0, 0.5], ["Bi", "4j", 0, 0.3114, 0.5], ["N", "4i", 0, 0.0971, 0]], "relaxed_in": "r²SCAN+rVV10", "starting_structure": "a calculated one from the Alexandria database"}, "ground_state": {"method": "r²SCAN+rVV10", "program": "our DFT code", "energy_above_hull_meV_per_atom": 65, "magnetic_order": "none"}, "notes_on_the_results": {"notes": ["The remaining notes are on the crystal's structure and ground state.", "Another structure of this formula, one from Alexandria in space group I4/mmm, lies 35 meV per atom below the crystal."]}, "run_times": {"this_property": ["Our DFT code, r²SCAN+rVV10 single point with Bader charges (12 atoms, 280 k-points): 24 s on 16 vCPUs (Intel Xeon)."]}}